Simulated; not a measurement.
{"formula": "V2GeC", "space_group": "P6_3/mmc", "property": "the elastic constants, and the bulk, shear and Young's moduli", "method": {"name": "small strains, starting from the crystal as relaxed in vdW-DF3-opt2", "program": "VASP 6.6.1", "run_in": "vdW-DF3-opt2", "as_run": ["VASP strained the relaxed crystal, in vdW-DF3-opt2."], "in_general": "The cell is strained slightly along each independent direction, its atoms are relaxed, and the elastic constants are read from the stresses, in the ground state's own method and magnetic order. The moduli are Hill's means for a dense polycrystal at 0 K. They say how a perfect crystal gives at first, and nothing of when it yields or breaks. Our DFT code, VASP or ABINIT gives the forces and stresses, and our own scripts fit the constants to them. Outside our DFT code they also relax the atoms, and they correct VASP's stress for its cutoff."}, "notes": ["VASP strained the relaxed crystal, in vdW-DF3-opt2."], "structure": {"cell": {"a": 2.993, "c": 12.089}, "sites": [["V", "4f", "1/3", "2/3", 0.5883], ["Ge", "2c", "1/3", "2/3", 0.25], ["C", "2a", 0, 0, 0]], "relaxed_in": "vdW-DF3-opt2", "starting_structure": "a calculated one from the Materials Project"}, "values": {"bulk_modulus_in_GPa": 188, "shear_modulus_in_GPa": 105, "Young's_modulus_in_GPa": 266}, "notes_on_the_results": {"notes": ["Elastic constants in GPa (atoms relaxed under strains of about 2%, x along a and y in the plane of a and b): C₁₁ = 297, C₁₂ = 128, C₁₃ = 139, C₃₃ = 287, C₄₄ = 155.", "A polycrystal, by Hill's mean: bulk modulus 188 GPa, shear modulus 105 GPa, Young's modulus 266 GPa, Poisson's ratio 0.26."]}, "run_times": {"this_calculation": ["The learned potential PET-OMat, finite-difference Hessian to precondition DFT's relaxation, 4 runs (8 atoms): 8 to 9 s each on 4 vCPUs (Intel Xeon), summing to 35 s.", "VASP, vdW-DF3-opt2 relaxation in a fixed cell for the elastic constants, 4 runs (8 atoms, 3,174 k-points): from 5.0 min (3 steps) to 74 min (4 steps) on 16 vCPUs (AMD EPYC), summing to 2.5 h.", "Together these used 39 vCPU-hours."]}}